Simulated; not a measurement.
{"formula": "Li4MnH6", "space_group": "Im-3m", "property": "effective masses", "method": {"name": "r²SCAN without spin–orbit coupling or phonons, as the bare bands' conductivity masses, averaged over each edge's carriers at 300 K", "program": "The DFT code and BoltzTraP2 26.3.1"}, "notes": ["The distance to the next band is the least at one k-point, among the states within 0.1 eV of the edge.", "The masses are averaged over magnetic domains.", "The moments are held in their order, which a real crystal may have lost at 300 K. Another order, even of nearly the same energy, can halve or double a heavy mass.", "The remaining notes are on the crystal's structure and ground state.", "r²SCAN can choose the wrong magnetic order, or give one to a crystal that really has none."], "caution": "Some of these results are doubtful; see the notes after them.", "structure": {"cell": {"a": 5.844}, "sites": [["Li", "8c", 0.25, 0.25, 0.25], ["Mn", "2a", 0, 0, 0], ["H", "12e", 0.283, 0, 0]], "relaxed_in": "r²SCAN", "starting_structure": "a calculated one, made by putting other elements into a structure from the Materials Project or the Crystallography Open Database and relaxing it with the learned potential PET-OMat"}, "values": {"electron_mass_mₑ": 7.1, "electron_density_of_states_mass_mₑ": 12, "effective_density_of_conduction_states_at_300_K_per_cm3": 1.1e+21, "distance_to_the_next_conduction_band_of_its_spin_eV": 0.6, "hole_mass_mₑ": 15, "hole_density_of_states_mass_mₑ": 15, "effective_density_of_valence_states_at_300_K_per_cm3": 1.4e+21, "distance_to_the_next_valence_band_of_its_spin_eV": 0.02}, "ground_state": {"method": "r²SCAN", "program": "dft", "energy_above_hull_meV_per_atom": 43, "magnetic_order": "antiferromagnetic", "kind_of_order_is_decided_in_this_method": false}, "notes_on_the_results": {"notes": ["The gap of these bands, 0.89 eV, is well under HSE06's, 2.66, but HSE06 can overstate the gaps of such compounds, so either may be the nearer.", "The magnetic cell is twice as large as the crystal's primitive cell. That folds the bands, so the next band can be the same one, brought from another wavevector.", "The remaining notes are on the crystal's structure and ground state.", "The magnetic order is undecided, since the lowest states are too close to rank with confidence.", "The gap depends on the order: in r²SCAN and on the same k-points, another state, with a net moment of 1.0 μB per formula unit, has a gap that is 0.11 eV narrower.", "In its magnetic order, a distortion strains the crystal by up to 1.3% and shifts atoms by up to 0.04 Å, which is averaged out in the structure that is given.", "Without a U, the gap in r²SCAN of a compound with moments on an open d shell can be several times too narrow."], "on_the_method": {"known_error": "We have no test on magnets or on bands as narrow as its electrons' and holes', whose masses depend strongly on the functional, and whose real carriers often hop as small polarons."}}, "run_times": {"this_property": ["r²SCAN single point with band energies, 4 runs (22 atoms, 240 k-points, spin-polarised): from 12 s to 30 s (both of those: bands at 320 k-points) on 16 vCPUs, summing to 77 s.", "BoltzTraP2, band interpolation and Boltzmann transport (22 atoms, 6 bands, 295 irreducible k-points): 4 s on 4 vCPUs (AMD EPYC).", "Together these used 21 vCPU-minutes."]}}